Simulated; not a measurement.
{"formula": "Ca3Al2Si3O12", "space_group": "Ia-3d", "property": "sound speeds, the Debye temperature, and rough estimates of the thermal conductivity", "method": {"name": "Christoffel's equation for sound, starting from the crystal as relaxed in r²SCAN+D3", "program": "dft", "run_in": "r²SCAN+D3", "by_quantity": ["Debye temperature, longitudinal speed of sound, transverse speed of sound: r²SCAN+D3, from the elastic constants"], "in_general": "The elastic constants, from strained cells in the ground state's own method, give the speeds and the Debye temperature. Cahill's model gives the conductivity of a glass, and Slack's formula a rough one for the crystal, with no scattering calculated and the anharmonicity guessed from Poisson's ratio. In our test on 51 measured crystals, with r²SCAN's elastic constants, Slack's was typically off by a factor of 2.6, either way. The ground state's own program gives the stresses. Our own scripts fit the elastic constants to them, and apply the published formulas."}, "structure": {"cell": {"a": 11.806}, "sites": [["Ca", "24c", 0.125, 0, 0.25], ["Al", "16a", 0, 0, 0], ["Si", "24d", 0.375, 0, 0.25], ["O", "96h", 0.0382, 0.0455, 0.6511]], "relaxed_in": "r²SCAN+D3", "starting_structure": "a measured one from the Crystallography Open Database"}, "values": {"longitudinal_sound_speed_of_a_polycrystal_in_km/s": 9.42, "shear_sound_speed_of_a_polycrystal_in_km/s": 5.53, "Debye_mean_of_the_sound_speeds_in_km/s": 6.12, "highest_sound_speed_in_any_direction_in_km/s": 9.58, "lowest_sound_speed_in_any_direction_in_km/s": 5.4, "acoustic_impedance_of_a_polycrystal_in_MRayl": 34.3, "Debye_temperature_from_the_elastic_constants_in_K": 838, "least_lattice_thermal_conductivity_at_300_K_by_Cahill's_model_in_W/(m_K)": 1.61, "lattice_thermal_conductivity_at_300_K_by_Slack's_formula_in_W/(m_K)": 8.0}, "notes_on_the_results": {"notes": ["Sound, from the elastic constants by the DFT code's r²SCAN+D3: in a polycrystal 9.42 km/s lengthwise and 5.53 in shear, from a bulk modulus of 175 GPa, a shear modulus of 111 GPa and a density of 3.64 g/cm³. Its acoustic impedance is 34.3 MRayl.", "The three waves' speeds in km/s are 9.58, 5.40 and 5.40 along a. Over all directions they range from 5.40 to 9.58.", "Debye temperature: 838 K, from a mean speed of 6.12 km/s, which is over the single crystal's directions and weights the slowest waves most.", "Cahill's model gives 1.61 W/(m K) at 300 K for the conductivity that its lattice would have as a glass, which is roughly the least that it could have.", "Slack's formula gives 8 W/(m K) at 300 K, for 80 atoms in the primitive cell and a Grüneisen parameter of 1.44, which is only guessed from Poisson's ratio, 0.24. No scattering of phonons was calculated."]}, "run_times": {"this_calculation": ["r²SCAN+D3 relaxation in a fixed cell for the elastic constants, 2 runs (80 atoms, 3×3×3 k-mesh, 5 steps): 60 to 61 s each on 16 vCPUs (Intel Xeon)."]}}